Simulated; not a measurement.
{"formula": "Ti4Ga3Al", "space_group": "Pmmm", "property": "electron–phonon coupling and superconductivity", "method": {"name": "Harmonic phonons and their coupling to the electrons by linear response in r²SCAN, without spin–orbit coupling, and then the isotropic Eliashberg equations, with an assumed μ* of 0.13, the conventional value (arXiv:cond-mat/9604124), which we take at the phonons' root mean square energy", "program": "dft", "known_error": "In our tests on 39 superconductors it gave 0.3 to 5.5 times the measured transition temperature, and typically 1.3 times, on 20 its λ was typically 1.5 times the value inferred from experiment, and a few metals that hardly superconduct, or don't, got transitions of up to 12 K."}, "notes": ["The mesh of phonons stands for a supercell 11 Å wide. The electrons' smearing of 0.4 eV, with which the phonons were calculated, can hide a weak charge-density wave. For the sums over the Fermi surface, the phonons and their coupling were interpolated onto a much denser mesh.", "The anisotropic transition temperature is from equations that let the gap vary over the Fermi surface, and follow the density of states away from the Fermi level.", "A transition temperature of zero means that none was found down to 0.1 K."], "caution": "Some of these results are doubtful; see the notes after them.", "values": {"electron_phonon_coupling_lambda": 0.34, "lambda_by_the_element_that_moves": {"Ti": 0.18, "Ga": 0.13, "Al": 0.03}, "three_lowest_branches_share_of_lambda_percent": 25, "most_strongly_coupled_share_of_the_zone_that_gives_half_of_lambda_percent": 38, "superconducting_temperature_K": 0.0, "superconducting_temperature_at_other_mu_star_K": {"0.10": 0.34, "0.16": 0}, "superconducting_temperature_anisotropic_K": 0.46, "sommerfeld_coefficient_with_phonon_enhancement_mJ_per_K2_per_mol_of_formula_units": 16, "states_of_both_spins_at_fermi_level_per_eV_per_atom": 0.64, "plasma_energy_eV": 4.9, "root_mean_square_fermi_speed_1e6_m_per_s": 0.47, "coupling_weighted_logarithmic_mean_phonon_energy_meV": 21, "coupling_weighted_root_mean_square_phonon_energy_meV": 25, "lambda_times_mean_square_phonon_energy_meV2": 210, "phonon_energy_below_which_half_of_lambda_lies_meV": 23, "highest_phonon_energy_meV": 44}, "structure": {"cell": {"a": 3.952, "b": 3.983, "c": 7.913}, "sites": [["Ti", "1a", 0, 0, 0], ["Ti", "1c", 0, 0, 0.5], ["Ti", "2s", 0.5, 0, 0.2473], ["Ga", "1f", 0.5, 0.5, 0], ["Ga", "2r", 0, 0.5, 0.2534], ["Al", "1h", 0.5, 0.5, 0.5]], "relaxed_in": "r²SCAN", "starting_structure": "a guess, made by putting other elements into another crystal's structure, and relaxing or resizing it with learned potentials"}, "ground_state": {"method": "r²SCAN", "program": "dft", "energy_above_hull_meV_per_atom": 4, "magnetic_order": "none"}, "notes_on_the_results": {"notes": ["With an eighth of the points on the mesh for the Fermi surface, λ comes out within 1%. The full mesh's density of states is within 3% of the converged one. The phonons' own mesh wasn't refined. At q = (0, 0, 0.5), q = (0, 0.5, 0.5), q = (0.5, 0, 0.5) and q = (0.5, 0.5, 0.5) in the reciprocal axes of the cell that is given, where a distortion would double the primitive cell, the phonons are merely interpolated, so an instability there could be missed.", "A run warned that the anisotropic equations gave gaps of both signs. An assumed μ* can then stand for too little repulsion, so their transition temperature may be too high."]}, "run_times": {"this_property": ["r²SCAN single point, 2 runs (8 atoms): 12 s (64 k-points) and 20 s (700 k-points) on 4 vCPUs (Intel Xeon).", "r²SCAN relaxation (8 atoms, 294 k-points, 2 steps): 5 s on 16 vCPUs (Intel Xeon).", "r²SCAN DFPT electron–phonon coupling with its ground state, Boltzmann resistivity and Eliashberg equations (8 atoms, 216 k-points, 8-point q-mesh, 4,096-point fine k- and q-mesh): 33 min on 60 vCPUs (Intel Xeon).", "Together these used 33 vCPU-hours."]}}